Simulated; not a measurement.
{"formula": "GaAlN2", "space_group": "P3m1", "property": "point defect", "of": {"defect": "Ga on Al's site"}, "method": {"name": "r²SCAN supercell at one k-point, searched from several starting structures in PBEsol, corrected for its size, and set against HSE06's band edges", "program": "VASP 6.6.1, with our DFT code for the band edges and the permittivity, and pydefect 0.10.1 for the correction", "known_error": "This sort of defect wasn't checked systematically, but donors' levels deeper than 0.1 eV were 0.4 eV from measured ones on average, and anion vacancies' 0.6 eV; formation energies were 0.5 eV off for Schottky and Frenkel pairs, nearly all in halides, and a like calculation of neutral oxygen vacancies was 0.8 eV off."}, "notes": ["Charges from +2 to −2 were calculated, in a supercell of 64 atoms whose images lie 9.8 Å apart. There, at one mean-value k-point, away from Γ, VASP relaxed 13 defect structures with PBEsol, and then, with r²SCAN, the best at each charge that the defect held. A relaxation stops, often at its first step in the second functional, once it is predicted to gain under 4 meV more in the first or 8 meV in the second, and that gain is counted. One that runs out of steps may have up to 50 meV left. The size correction (after Kumagai and Oba) uses a static permittivity of 8.6 to 9.7 by axis.", "N₂ is taken as no richer than at 1000 K and 1 bar, and all else is at 0 K.", "An electron that might trap itself beside it wasn't sought. Only the nearest neighbours are listed, so longer bonds may be left out. HSE06 often makes so wide a gap too narrow, by a few tenths of an eV or, in the widest, by over 2 eV, so levels may lie further from one edge or both than is given, and one just inside the true gap may be missed. The edges' error also passes into the formation energies of charged states, and of those with a shallow or localised carrier.", "The remaining notes are on the crystal's structure and ground state.", "The gap in r²SCAN is typically 20 to 30% too narrow, by our tests."], "values": {"host_band_gap_eV": 4.21, "stable_charges": [0], "transition_levels": [], "formation_energy_with_fermi_level_at_valence_band_top_eV": {"0": 0.05}, "formation_energy_with_fermi_level_in_mid_gap_eV": 0.05, "growth_for_these_energies": {"favours_the_defect": "most", "chemical_potentials_from_elements_at_0_K_eV": {"Ga": 0.0, "Al": -1.96}, "in_equilibrium_with": ["the phases into which the crystal would decompose, in its place", "solid GaN from the Materials Project"]}}, "structure": {"cell": {"a": 3.143, "c": 5.093}, "sites": [["Ga", "1a", 0, 0, 0], ["Al", "1b", "1/3", "2/3", 0.498], ["N", "1a", 0, 0, 0.3851], ["N", "1b", "1/3", "2/3", 0.8698]], "relaxed_in": "r²SCAN", "starting_structure": "a calculated one from the Materials Project"}, "ground_state": {"method": "r²SCAN", "program": "our DFT code", "energy_above_hull_meV_per_atom": 8, "magnetic_order": "none"}, "notes_on_the_results": {"notes": ["Aligned by the mean electrostatic potential, HSE06's valence-band top lies 0.61 eV below r²SCAN's, and its conduction-band bottom 0.21 eV above r²SCAN's, whose gap is 3.39 eV with the supercell's settings. Unless it is said below, a deep level stays put while those edges move, so its depth changes by that edge's shift.", "The defect is neutral at every Fermi level, with no level in the gap.", "At a charge of 0, it has 4 N at 1.96 Å, where Al had 4 N at 1.90 Å.", "These energies put the crystal 8 meV per atom above its competing phases of other formulas, which is within the functional's error, so it is taken as level with them, which narrows the chemical potentials' range or fixes them."]}, "run_times": {"this_property": ["Our DFT code, r²SCAN single point (4 atoms, 243 k-points): 3 s on 4 vCPUs (AMD EPYC 9R45).", "Our DFT code, HSE06 single point (4 atoms, 144 k-points): 5 s on 16 vCPUs (AMD EPYC).", "Our DFT code, r²SCAN single point with band energies (4 atoms, 450 k-points, bands at 4 k-points): 4 s on 4 vCPUs (AMD EPYC).", "Our DFT code, r²SCAN DFPT Γ-point phonons, permittivity and Born charges with their ground state (4 atoms, 243 k-points, further k-points of its own for the field's response): 25 s on 4 vCPUs (Intel Xeon Platinum 8259CL).", "pydefect, finite-size charge corrections, 12 runs: 2 to 3 s each on 4 vCPUs, summing to 27 s.", "Its runs, timed or not, include those on the perfect crystal, and any on an element, but not those behind its hull of competing phases."]}}